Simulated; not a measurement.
{"formula": "Gd3Zn11", "space_group": "Immm", "property": "Mössbauer parameters", "of": {"nucleus": "155Gd"}, "method": {"name": "r²SCAN", "program": "dft", "known_error": "In our tests its isomer shifts missed 17 measured ones by 0.02 mm/s on average, of a range of 0.7."}, "notes": ["The parameters are for atoms at rest. Velocities are for the γ ray of 86.5 keV. The coupling is eQVzz, for the ground level's tabulated quadrupole moment Q of +1270 mb (Stone, IAEA, INDC(NDS)-0833, 2021). A site's number counts its element's sites in the structure's order.", "The isomer shift is against a source in SmPd₃, from the density at the nucleus by a straight line that is fitted to the measured shifts of 17 sites. Thirteen of those sites are in closely related silicides, and none is in an oxide. In our tests on three metals, Vzz was 0.4 to 1.6 times the measured one.", "Spin–orbit coupling is left out, which can move the gradients at and beside Gd. In our tests it moved some heavy elements' by next to nothing, and Bi's in Bi₂Se₃ by over half.", "The gradients are those of the magnetic state, whose order, uneven filling of the orbitals or slight distortion can give a site a gradient or an asymmetry that the structure's symmetry forbids.", "The remaining notes are on the crystal's structure and ground state.", "r²SCAN can choose the wrong magnetic order in a metal."], "structure": {"cell": {"a": 4.35, "b": 8.845, "c": 12.878}, "sites": [["Gd", "2a", 0, 0, 0], ["Gd", "4i", 0, 0, 0.2945], ["Zn", "2d", 0.5, 0, 0.5], ["Zn", "4h", 0, 0.1843, 0.5], ["Zn", "8l", 0, 0.2829, 0.1376], ["Zn", "8l", 0, 0.359, 0.3416]], "relaxed_in": "r²SCAN", "starting_structure": "a measured one from the Crystallography Open Database"}, "values": {"sites": {"Gd1": {"isomer_shift_mm_per_s": 0.43, "quadrupole_coupling_mm_per_s": -6.38, "Vzz_1e21_V_per_m2": -14.5, "asymmetry": 0.25, "Vzz_axis": "along c"}, "Gd2": {"isomer_shift_mm_per_s": 0.48, "quadrupole_coupling_mm_per_s": 2.74, "Vzz_1e21_V_per_m2": 6.24, "asymmetry": 0.23, "Vzz_axis": "along b (towards a neighbouring Zn)"}}, "mean_isomer_shift_mm_per_s": 0.46}, "ground_state": {"method": "r²SCAN", "program": "dft", "energy_above_hull_meV_per_atom": 0, "magnetic_order": "ferromagnetic"}, "notes_on_the_results": {"notes": ["No hyperfine field is given, since in our tests at Eu and Gd its contact part was 3 to 8 times the whole measured field."]}, "run_times": {"this_property": ["r²SCAN single point with electric field gradients, 2 runs (14 atoms, spin-polarised): 62 s (400 k-points) and 94 s (768 k-points) on 16 vCPUs (AMD EPYC)."]}}